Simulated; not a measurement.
{"formula": "Eu4As2O", "space_group": "I4/mmm", "property": "Raman spectrum", "method": {"name": "harmonic modes at Γ, from force constants by displacements in r²SCAN+rVV10", "program": "The DFT code, with our own scripts for the modes and their symmetries", "known_error": "In our tests on 8 metals, half of 23 measured Raman lines were met within 2.1%, but three were 13 to 15% off."}, "notes": ["The lines' areas aren't calculated.", "Scattering by magnons is left out.", "The k-points can move a metal's low modes far: in our tests a denser mesh raised one by half in one metal, and made a large imaginary one real in another.", "The remaining notes are on the crystal's structure and ground state.", "r²SCAN can make the volume of a compound of divalent Eu 5% too small."], "caution": "Some of these results are doubtful; see the notes after them.", "structure": {"cell": {"a": 4.71, "c": 15.83}, "sites": [["Eu", "4c", 0, 0.5, 0], ["Eu", "4e", 0, 0, 0.1725], ["As", "4e", 0, 0, 0.3647], ["O", "2a", 0, 0, 0]], "relaxed_in": "r²SCAN+rVV10", "starting_structure": "a measured one from the Crystallography Open Database"}, "values": {"lines_allowed_by_symmetry": 4, "strongest_line_cm-1": null, "strongest_line_percent_of_area": null, "strongest_line_efficiency_1e-9_per_cm_per_sr": null, "total_efficiency_1e-9_per_cm_per_sr": null, "lines": [{"frequency_cm-1": 67, "symmetry": "Eg", "kinetic_energy_and_motion": "Eu 96%"}, {"frequency_cm-1": 97, "symmetry": "A1g", "kinetic_energy_and_motion": "Eu 97%"}, {"frequency_cm-1": 104, "symmetry": "Eg", "kinetic_energy_and_motion": "As 96%"}, {"frequency_cm-1": 164, "symmetry": "A1g", "kinetic_energy_and_motion": "As 97%"}], "optical_modes_by_where_symmetry_allows_them": {"Raman": "2A1g + 2Eg", "infrared": "3A2u + 4Eu", "neither Raman nor infrared": "B2u"}}, "ground_state": {"method": "r²SCAN+rVV10", "program": "dft", "energy_above_hull_meV_per_atom": 3, "magnetic_order": "ferromagnetic"}, "notes_on_the_results": {"notes": ["In r²SCAN+rVV10 the crystal has no gap, so any laser would be in resonance.", "A separate calculation of its harmonic spectrum, by frozen waves, found no imaginary mode at its own wavevectors.", "The remaining notes are on the crystal's structure and ground state.", "Its volume ends 6% smaller than in the measured structure from which it began, which is beyond the usual error.", "r²SCAN puts europium's filled 4f states too high, which often closes a gap, and then makes its magnetic order unreliable. In that functional the crystal's electrons nearly fill whole bands, so the real one may well be a semiconductor.", "r²SCAN+rVV10 can choose the wrong magnetic order in a metal."]}, "run_times": {"this_property": ["r²SCAN+rVV10 finite-difference Γ-point phonons with their ground state (7 atoms, 512 k-points, spin-polarised): 13 min on 16 vCPUs (Intel Xeon)."]}}